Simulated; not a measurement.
{"formula": "Hg3As2Br2", "space_group": "P-1", "property": "refractive index and optical absorption", "method": {"name": "r²SCAN+rVV10 by independent particles, moved to HSE06's gap, without excitons, local fields, phonons or spin–orbit coupling", "program": "dft", "known_error": "In our tests on 54 crystals with direct gaps over 1.2 eV, it missed the refractive index measured below the gap by 3% on average, while Abbe numbers were about a quarter too high, and absorption near the edge was often only half the measured."}, "notes": ["Local fields would lower the index and the absorption most for light polarised perpendicular to its chains. If p, d or f levels of Hg form a band edge, spin–orbit coupling mixes them, which can shrink the spread between polarisations.", "The onsets share the error of HSE06's gap. In our tests on 150 semiconductors to which it gave 1 to 4 eV, HSE06 missed the measured gap by 0.3 eV on average, and was up to about 1 eV too narrow in ionic ones.", "Coordinates of k are in the reciprocal axes of the conventional cell.", "The remaining notes are on the crystal's structure and ground state.", "Without spin–orbit coupling, a narrow gap in r²SCAN+rVV10 of a compound of Sb, Te, Hg or Tl can be too wide as well as too narrow."], "caution": "Some of these results are doubtful; see the notes after them.", "structure": {"cell": {"a": 4.299, "b": 6.108, "c": 8.595, "alpha": 121.47, "beta": 86.99, "gamma": 92.7}, "sites": [["Hg", "1a", 0, 0, 0], ["Hg", "2i", 0.2033, 0.6496, 0.3551], ["As", "2i", 0.1691, 0.5461, -0.0997], ["Br", "2i", 0.5123, 0.8619, 0.6519]], "relaxed_in": "r²SCAN+rVV10", "starting_structure": "a calculated one from the Alexandria database"}, "values": {"refractive_index_at_long_wavelengths": 2.91, "electronic_permittivity": 8.46, "refractive_index_at_589_nm": 3.46, "refractive_index_at_589_nm_by_polarisation": {"at 43° from c": 3.03, "at 61° from a": 3.56, "at 34° from b": 3.76}, "birefringence_at_long_wavelengths": 0.427, "birefringence_at_589_nm": 0.725, "abbe_number": null, "onset_of_direct_absorption_at_1_per_μm_eV": 1.9, "onset_above_band_gap_eV": 0.44, "onset_of_direct_absorption_at_10_per_μm_eV": 2.46, "direct_absorption_at_589_nm_per_μm": 3.6, "efficiency_of_an_ideal_solar_cell_0.5_μm_thick_by_direct_absorption_percent": 17.6}, "ground_state": {"method": "r²SCAN+rVV10", "program": "dft", "energy_above_hull_meV_per_atom": 26, "magnetic_order": "none"}, "notes_on_the_results": {"notes": ["Every transition is moved up by 0.34 eV, which makes the least direct gap 1.87 eV, as in HSE06. The band gap in HSE06 is 1.45 eV, and without phonons nothing is absorbed between the two.", "The transition across r²SCAN+rVV10's least direct gap, at a point near k = (0.11, 0.3, −0.48), is allowed: its Kane energy 2|p|²/m is 2.08 eV, as a mean over polarisations.", "Some polarisation reaches 1 per μm at 1.87 eV, and at 2.35 eV all of them do, a spread of 0.48 eV. The first polarisation lies at 36° from a and the last at 17° from c, 80° apart.", "Up to 9 eV, the mean ε₂, smoothed by 0.1 eV, has a peak of 14 at 4.3 eV.", "Light of 589 nm lies above the direct gap, so the index there is the real part of a complex one, which we haven't tested and which can change fast with the wavelength. The mean index rises by 0.2790 from 656 to 486 nm, for an Abbe number of 8.8, which doesn't count, since the crystal absorbs at or near those wavelengths.", "Sunlight (AM1.5G) offers 30.8 mA/cm² above the band gap of 1.45 eV, of which a film 500 nm thick on a mirror, with no reflection at its front, absorbs 16.8 by direct transitions. With only the radiative loss of a perfect absorber with that gap, a film's efficiency would be 17.6%. With so indirect a gap a real film also absorbs with a phonon's help, as silicon does, and could be far more efficient.", "The remaining notes are on the crystal's structure and ground state.", "The crystal's relaxation moved far from the starting structure."]}, "run_times": {"this_property": ["HSE06 single point with band energies (7 atoms, 96 k-points, bands at 6 k-points): 29 s on 16 vCPUs (Intel Xeon).", "r²SCAN+rVV10 single point with independent-particle optics (7 atoms, 96 k-points, 48-point k-mesh for the optics, 87 bands, k·p interpolation between the k-points): 47 s on 4 vCPUs (Intel Xeon).", "r²SCAN+rVV10 single point with independent-particle optics (7 atoms, 96 k-points, 1 k-point for the optics, 14 empty bands): 32 s on 4 vCPUs (Intel Xeon).", "Together these used 13 vCPU-minutes."]}}